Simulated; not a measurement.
{"formula": "La2Ir4Sb3As", "space_group": "P-4m2", "property": "optical response and colour of a metal", "method": {"name": "r²SCAN", "program": "dft", "known_error": "In our tests on 21 metals, its reflectance near 633 nm missed the measured one by 4 percentage points in the median, but by 19 to 28 in copper, TiN and AuAl₂, and in an earlier test by 38 in VN."}, "notes": ["The spectrum is that of independent particles, without local fields or spin–orbit coupling. The free electrons' damping isn't calculated, but taken as 0.1 eV. The transitions between bands are smeared by 0.1 eV, and their lifetimes, which would smooth peaks and dips, are left out.", "A reflectance is a flat surface's at normal incidence, and the colour is that of its mirror reflection in daylight. They and ε are means over polarisations. The film is free-standing and has that mean ε, and the sunlight is AM1.5G. The sphere is far smaller than the wavelength, and a value for a range is a mean over photon energy.", "r²SCAN misplaces the f levels of La, so the transitions from or to them are unreliable.", "The lowest plasmon is taken as the first energy at which ε₁ rises through zero with an ε₂ under 2, or under 5 if that zero is sharp. The strongest peak of energy loss can lie far higher. Over 8 eV ε₁ often grazes zero, so the plasmon can be many eV wide, and another zero could have counted. Its energy hasn't been tested against measurement."], "values": {"unscreened_plasma_energy_of_free_electrons_eV": 3.06, "least_unscreened_plasma_energy_over_polarisations_eV": 2.1, "polarisation_of_plasmon_and_onset": "across c", "lowest_plasmon_eV": 16.57, "interband_onset_eV": null, "reflectance_percent": {"450 nm": 42, "550 nm": 43, "633 nm": 47, "650 nm": 47}, "permittivity_at_633_nm": {"ε1": 4.4, "ε2": 17}, "interband_ε2": {"0.5 eV": 51, "0.75 eV": 19, "1 eV": 19, "1.25 eV": 21, "1.5 eV": 20, "2 eV": 16, "3 eV": 11, "5 eV": 8.9}, "colour_CIELAB": {"L*": 73, "a*": 2, "b*": 2, "C*": 3}, "sunlight_absorbed_by_an_opaque_piece_percent": 51, "daylight_through_a_10_nm_film_percent": 30, "width_of_hyperbolic_range_eV": 0.0, "absorption_of_a_small_sphere_in_water_um2_per_um3": {"400 to 700 nm": 15, "700 to 1350 nm": 6.2}, "mean_interband_ε2_from_800_to_2500_nm": 23}, "structure": {"cell": {"a": 4.485, "c": 10.487}, "sites": [["La", "2g", 0, 0.5, 0.2557], ["Ir", "1a", 0, 0, 0], ["Ir", "1b", 0.5, 0.5, 0], ["Ir", "2g", 0, 0.5, 0.6147], ["Sb", "1c", 0.5, 0.5, 0.5], ["Sb", "2g", 0, 0.5, 0.8617], ["As", "1d", 0, 0, 0.5]], "relaxed_in": "r²SCAN", "starting_structure": "a calculated one from the Alexandria database"}, "ground_state": {"method": "r²SCAN", "program": "dft", "energy_above_hull_meV_per_atom": 42, "magnetic_order": "none"}, "notes_on_the_results": {"notes": ["The free electrons' plasma energy is 3.06 eV (3.4 across c and 2.1 along c). The plasmon is given for light polarised across c, where the crystal conducts best. That polarisation's ε₁ first rises through zero at 0.95 eV, but with an ε₂ of 17 that is too damped to count as a plasmon. The lowest zero that is sharp, or has little loss, is the plasmon at 16.57 eV.", "Up to 8 eV, the mean ε₂ of the transitions between bands has a local peak of 10 at 6.2 eV. For light polarised across c, the ε₂ of the transitions between bands is already over 1 at 0.3 eV, the lowest energy that is looked at, so no onset is given. A clear window, in which it stays under 1 just above the plasmon, is looked for only where the plasmon lies under 5 eV.", "At 633 nm, depending on the polarisation, it reflects 46% across c and 49% along c, a contrast of 3 points.", "The absorption of a small sphere of it in water has no strong, clear peak between 0.5 and 5 eV, but rises to 48 μm² per μm³ by 5 eV. The sphere's plasmon needs ε₁ near −3.5 and a small ε₂.", "From 4.94 eV to 5.39 eV, ε₁ is negative for one polarisation and positive for another, and that is the widest of several such stretches. But to count as hyperbolic it has to be larger in size than ε₂ in both, and no such range is 0.05 eV wide. Within that stretch it comes nearest at 5.12 eV, where ε is 1.8 + 7.9i across c and −0.94 + 9.2i along c."]}, "run_times": {"this_property": ["r²SCAN single point with independent-particle optics (10 atoms, 294 k-points, 147-point k-mesh for the optics, 181 bands, k·p interpolation between the k-points): 1.8 min on 4 vCPUs (AMD EPYC)."]}}